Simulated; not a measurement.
{"series": "Crystals of M(CO)5Br", "what_changes": "the metal M, or the crystal's form", "about": "These values are gathered from the members' own records, and the series may have further members that aren't given here. A pair of members is compared in the methods that have both. The methods disagree on it if two put it in opposite orders, each by more than any stated margin, and it's otherwise too close to tell if one is within that margin. Signs are counted likewise. A percentage is null where the mean size is within the margin. Agreement between methods doesn't show that they're right.", "quantities": [{"quantity": "the static energy of sublimation, in kJ/mol", "methods_and_checks": ["Plane-wave PAW DFT in VASP 6.6.1, at 520 eV, without spin–orbit coupling. rev-vdW-DF2 relaxed the crystal, with its cell and in its starting symmetry unless a mode at Γ proved clearly unstable, and the free molecule. r²SCAN-D4, r²SCAN+rVV10 and, in all but the dearest crystals, PBE0-D4 are single points on those structures. The compound is taken to stay this crystal and to evaporate whole: melting, other crystal forms, the loss of a ligand and decomposition weren't calculated, so a value doesn't show that it can be sublimed. In a check against measurements, rev-vdW-DF2 met our marks for enthalpies and temperatures, but missed our mark for changes between like compounds. They're mostly halides, carbonyls, cyclopentadienyls and β-diketonates, with no amide or alkoxide. Some vibrations, single points and gases' shapes were redone after its first scores. On 69 measured crystals the enthalpy's mean error was 13% in rev-vdW-DF2, 13% in r²SCAN-D4, 19% in r²SCAN+rVV10 and 11% in PBE0-D4, with biases of +8%, +3%, +17% and +3%. Part of that is the measurements', as two of one compound differ by 13% on average, in the 39 that have several. In rev-vdW-DF2 the change between 92 like pairs was off by 14 kJ/mol (81% of its mean size), with the right sign in 40 of the 53 changes of 10 kJ/mol or more. On 29, the kelvins at which a measured pressure is reached were off by 8%, 12%, 8% and 12%, in that order of methods, and the pressures by a mean 1.0, 1.6, 1.0 and 1.7 powers of ten. For the 16 metal-organics, hypothetical packings included, log10 of the calculated pressure over the measured one averaged +1.2, +1.9, +0.1 and +2.4, and 9 M(acac)3's entropies of sublimation were 12 to 20% too high, which r²SCAN+rVV10's high enthalpies offset. Hypothetical packings were off by 24% in 25 enthalpies and 15% in 6 temperatures, in rev-vdW-DF2. The worst temperature, ZrBr4's, was off by -44%."], "members": [{"member": "Mn(CO)5Br in Pnma, COD 2202700", "rev-vdW-DF2": 78.6, "r²SCAN-D4": 82.7, "r²SCAN+rVV10": 91.4, "PBE0-D4": 87.2}, {"member": "Re(CO)5Br in Pnma, COD 2020358", "rev-vdW-DF2": 87.2, "r²SCAN-D4": 92.0, "r²SCAN+rVV10": 100.6, "PBE0-D4": 99.0}], "agreement": {"margin": 2.0, "all methods": {"on_each_member's_sign": {"agree": 2, "disagree": 0}, "on_each_pair's_order": {"agree": 1, "disagree": 0}}, "r²SCAN-D4 against rev-vdW-DF2": {"on_each_member's_sign": {"agree": 2, "disagree": 0}, "on_each_pair's_order": {"agree": 1, "disagree": 0}, "mean_difference": 4.45, "mean_absolute_difference_as_percent_of_the_mean_size": 5.4, "mean_absolute_difference_in_changes_between_members_as_percent_of_their_mean_size": 8.1}, "r²SCAN+rVV10 against rev-vdW-DF2": {"on_each_member's_sign": {"agree": 2, "disagree": 0}, "on_each_pair's_order": {"agree": 1, "disagree": 0}, "mean_difference": 13.1, "mean_absolute_difference_as_percent_of_the_mean_size": 15.8, "mean_absolute_difference_in_changes_between_members_as_percent_of_their_mean_size": 7.0}, "PBE0-D4 against rev-vdW-DF2": {"on_each_member's_sign": {"agree": 2, "disagree": 0}, "on_each_pair's_order": {"agree": 1, "disagree": 0}, "mean_difference": 10.2, "mean_absolute_difference_as_percent_of_the_mean_size": 12.3, "mean_absolute_difference_in_changes_between_members_as_percent_of_their_mean_size": 37.2}}}, {"quantity": "the temperature at which the crystal's vapour pressure is 133 Pa, in K", "methods_and_checks": ["Plane-wave PAW DFT in VASP 6.6.1, at 520 eV, without spin–orbit coupling. rev-vdW-DF2 relaxed the crystal, with its cell and in its starting symmetry unless a mode at Γ proved clearly unstable, and the free molecule. r²SCAN-D4, r²SCAN+rVV10 and, in all but the dearest crystals, PBE0-D4 are single points on those structures. The compound is taken to stay this crystal and to evaporate whole: melting, other crystal forms, the loss of a ligand and decomposition weren't calculated, so a value doesn't show that it can be sublimed. Every method shares rev-vdW-DF2's harmonic vibrations. The crystal has no thermal expansion or disorder, which overstates the entropy of sublimation and the pressure. The gas is ideal, with one conformer and any mirror image. Above its melting point the real pressure is the liquid's, which is lower. In a check against measurements, rev-vdW-DF2 met our marks for enthalpies and temperatures, but missed our mark for changes between like compounds. They're mostly halides, carbonyls, cyclopentadienyls and β-diketonates, with no amide or alkoxide. Some vibrations, single points and gases' shapes were redone after its first scores. On 69 measured crystals the enthalpy's mean error was 13% in rev-vdW-DF2, 13% in r²SCAN-D4, 19% in r²SCAN+rVV10 and 11% in PBE0-D4, with biases of +8%, +3%, +17% and +3%. Part of that is the measurements', as two of one compound differ by 13% on average, in the 39 that have several. In rev-vdW-DF2 the change between 92 like pairs was off by 14 kJ/mol (81% of its mean size), with the right sign in 40 of the 53 changes of 10 kJ/mol or more. On 29, the kelvins at which a measured pressure is reached were off by 8%, 12%, 8% and 12%, in that order of methods, and the pressures by a mean 1.0, 1.6, 1.0 and 1.7 powers of ten. For the 16 metal-organics, hypothetical packings included, log10 of the calculated pressure over the measured one averaged +1.2, +1.9, +0.1 and +2.4, and 9 M(acac)3's entropies of sublimation were 12 to 20% too high, which r²SCAN+rVV10's high enthalpies offset. Hypothetical packings were off by 24% in 25 enthalpies and 15% in 6 temperatures, in rev-vdW-DF2. The worst temperature, ZrBr4's, was off by -44%."], "members": [{"member": "Mn(CO)5Br in Pnma, COD 2202700", "rev-vdW-DF2": 289.0, "r²SCAN-D4": 305.0, "r²SCAN+rVV10": 339.0, "PBE0-D4": 323.0}, {"member": "Re(CO)5Br in Pnma, COD 2020358", "rev-vdW-DF2": 315.0, "r²SCAN-D4": 334.0, "r²SCAN+rVV10": 367.0, "PBE0-D4": 361.0}], "agreement": {"margin": 5.0, "all methods": {"on_each_member's_sign": {"agree": 2, "disagree": 0}, "on_each_pair's_order": {"agree": 1, "disagree": 0}}, "r²SCAN-D4 against rev-vdW-DF2": {"on_each_member's_sign": {"agree": 2, "disagree": 0}, "on_each_pair's_order": {"agree": 1, "disagree": 0}, "mean_difference": 17.5, "mean_absolute_difference_as_percent_of_the_mean_size": 5.8, "mean_absolute_difference_in_changes_between_members_as_percent_of_their_mean_size": 11.5}, "r²SCAN+rVV10 against rev-vdW-DF2": {"on_each_member's_sign": {"agree": 2, "disagree": 0}, "on_each_pair's_order": {"agree": 1, "disagree": 0}, "mean_difference": 51.0, "mean_absolute_difference_as_percent_of_the_mean_size": 16.9, "mean_absolute_difference_in_changes_between_members_as_percent_of_their_mean_size": 7.7}, "PBE0-D4 against rev-vdW-DF2": {"on_each_member's_sign": {"agree": 2, "disagree": 0}, "on_each_pair's_order": {"agree": 1, "disagree": 0}, "mean_difference": 40.0, "mean_absolute_difference_as_percent_of_the_mean_size": 13.2, "mean_absolute_difference_in_changes_between_members_as_percent_of_their_mean_size": 46.2}}}]}